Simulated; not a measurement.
{"formula": "CsMgScTe3", "space_group": "Cmcm", "property": "Bader charges", "method": {"name": "r²SCAN+rVV10, with Bader's analysis of the density", "program": "our DFT code", "known_error": "In our tests on over 100 crystals, our DFT code's and VASP's mean charges of an element differed by 0.01 e in the median, and by about 0.3 e at most, in perchlorates, where our DFT code's match a calculation with all the electrons."}, "notes": ["Sites are numbered by element in the order of the structure's list, and are given only where an element's atoms differ by 0.05 e or more.", "A Bader charge is not an oxidation state: in a salt it's usually smaller, and in an alloy it also counts how the atoms share the space.", "Our own script averages the atoms' charges, and gives any maximum of the density on a bond between two like atoms of a non-metal or metalloid to those atoms.", "The values leave out spin–orbit coupling.", "The remaining notes are on the crystal's structure and ground state.", "The gap in r²SCAN+rVV10 is typically 20 to 30% too narrow, by our tests.", "With spin–orbit coupling a gap in r²SCAN+rVV10 is usually too narrow, so it needn't be nearer the real one than the gap without."], "values": {"mean_charges_e": {"Cs": 0.78, "Mg": 1.6, "Sc": 1.72, "Te": -1.37}, "charges_of_unlike_sites_e": {"Te1": -1.43, "Te2": -1.34}, "mean_basin_volumes_Å3": {"Cs": 39.3, "Mg": 6.8, "Sc": 12.3, "Te": 50.4}}, "structure": {"cell": {"a": 4.368, "b": 16.784, "c": 11.438}, "sites": [["Cs", "4c", 0, 0.2528, 0.25], ["Mg", "4c", 0, 0.5378, 0.25], ["Sc", "4a", 0, 0, 0], ["Te", "4c", 0, 0.9384, 0.25], ["Te", "8f", 0, 0.3821, 0.5425]], "relaxed_in": "r²SCAN+rVV10", "starting_structure": "a calculated one from the Alexandria database"}, "ground_state": {"method": "r²SCAN+rVV10", "program": "our DFT code", "energy_above_hull_meV_per_atom": 18, "magnetic_order": "none"}, "run_times": {"this_property": ["Our DFT code, r²SCAN+rVV10 single point with Bader charges (12 atoms, 120 k-points): 45 s on 4 vCPUs (Intel Xeon)."]}}